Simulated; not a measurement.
{"formula": "Na2NbF6", "space_group": "P4_2/mnm", "property": "orbital make-up of the electronic states", "method": {"name": "r²SCAN, with Löwdin's projections of the states", "program": "our DFT code", "known_error": "In our tests on 61 crystals, our DFT code and VASP agreed within 0.05 eV on a centre and 1 point on a share nine times in ten, but another choice of orbitals often changes a share by 10 to 60% of itself, and typically moves a centre by 0.1 eV, or by 0.3 for an early metal's d and 0.7 for a metal's p."}, "notes": ["Our DFT code projects the states on free atoms' orbitals, made orthogonal by Löwdin's method, and our own script averages over energy, so counts and shares are approximate.", "A shell's centre is the mean energy of the middle 80% of its filled states, over all its element's atoms, and its marks are the means around their 10% and 90% points. Its count includes its share of the bonds, so a formally empty shell has one too.", "What a shell has below the lowest energy that is counted, as in the 2s bands of N, O and F, is left out, so its count can be short.", "Energies are from the valence-band top, and states are counted down to −12 eV. A shell may have gaps between its marks, so its centre is a mean and needn't be a level. Weight in a distant band can pull a mark far out, and the centre too.", "The shares of the highest filled and the lowest empty state are means over any states that are degenerate with them. Those within 0.3 eV can differ, since a flatter band nearby can outweigh that state.", "The rest of the states lies in shells that aren't named, such as most elements' outer s, or in no orbital, as between the atoms. Most metals' empty p shells aren't projected on, so their neighbours' counts and shares take in part of that weight.", "The remaining notes are on the crystal's structure and ground state.", "r²SCAN can choose the wrong magnetic order, or give one to a crystal that really has none."], "caution": "The crystal's structure or ground state is in some doubt; see the notes after the results.", "values": {"filled_shells": {"Nb 4d": {"electrons_per_atom": 2.5, "centre_eV": -5.6, "lower_mark_eV": -8.3, "upper_mark_eV": 0.0}, "F 2p": {"electrons_per_atom": 5.6, "centre_eV": -6.46, "lower_mark_eV": -7.8, "upper_mark_eV": -5.5}}, "shares_within_0.3_eV_of_the_valence_band_top_percent": {"Nb 4d": 76, "F 2p": 19, "the rest": 5}, "shares_within_0.3_eV_of_the_conduction_band_bottom_percent": {"Nb 4d": 77, "F 2p": 19, "the rest": 5}, "shares_of_the_highest_filled_state_percent": {"Nb 4d": 77, "F 2p": 19, "the rest": 5}, "shares_of_the_lowest_empty_state_percent": {"Nb 4d": 78, "F 2p": 18, "the rest": 4}, "other_spins_edge_below_the_valence_band_top_eV": 5.35, "other_spins_edge_above_the_conduction_band_bottom_eV": 0.51, "top_and_bottom_have_opposite_spins": false}, "structure": {"cell": {"a": 4.997, "c": 10.28}, "sites": [["Na", "4e", 0, 0, 0.3326], ["Nb", "2a", 0, 0, 0], ["F", "4f", 0.275, 0.275, 0], ["F", "8j", 0.3142, 0.3142, 0.3517]], "relaxed_in": "r²SCAN", "starting_structure": "a measured one from the Crystallography Open Database"}, "ground_state": {"method": "r²SCAN", "program": "our DFT code", "energy_above_hull_meV_per_atom": 8, "magnetic_order": "ferromagnetic", "kind_of_order_is_decided_in_this_method": false}, "notes_on_the_results": {"notes": ["The remaining notes are on the crystal's structure and ground state.", "The magnetic order is undecided, since the lowest states are too close to rank with confidence.", "Without a U, the gap in r²SCAN of a compound with moments on an open d shell can be several times too narrow."]}, "run_times": {"this_property": ["Our DFT code, r²SCAN single point with density of states (18 atoms, 108 k-points, 726-point k-mesh for the density of states, spin-polarised): 32 s on 16 vCPUs (AMD EPYC)."]}}